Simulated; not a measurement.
{"formula": "Sc4PdAg", "space_group": "F-43m", "property": "optical response and colour of a metal", "method": {"name": "r²SCAN", "program": "dft", "known_error": "In our tests on 21 metals, its reflectance near 633 nm missed the measured one by 4 percentage points in the median, but by 19 to 28 in copper, TiN and AuAl₂, and in an earlier test by 38 in VN."}, "notes": ["The spectrum is that of independent particles, without local fields or spin–orbit coupling. The free electrons' damping isn't calculated, but taken as 0.1 eV. The transitions between bands are smeared by 0.1 eV, and their lifetimes, which would smooth peaks and dips, are left out.", "A reflectance is a flat surface's at normal incidence, and the colour is that of its mirror reflection in daylight. They and ε are means over polarisations. The film is free-standing and has that mean ε, and the sunlight is AM1.5G. The sphere is far smaller than the wavelength, and a value for a range is a mean over photon energy.", "The lowest plasmon is taken as the first energy at which ε₁ rises through zero with an ε₂ under 2, or under 5 if that zero is sharp. The strongest peak of energy loss can lie far higher. Over 8 eV ε₁ often grazes zero, so the plasmon can be many eV wide, and another zero could have counted. Its energy hasn't been tested against measurement."], "values": {"unscreened_plasma_energy_of_free_electrons_eV": 1.49, "lowest_plasmon_eV": 11.65, "interband_onset_eV": null, "reflectance_percent": {"450 nm": 47, "550 nm": 60, "633 nm": 56, "650 nm": 56}, "permittivity_at_633_nm": {"ε1": -0.41, "ε2": 23}, "interband_ε2": {"0.5 eV": 65, "0.75 eV": 29, "1 eV": 33, "1.25 eV": 25, "1.5 eV": 24, "2 eV": 23, "3 eV": 10, "5 eV": 6.1}, "plasmonic_quality_−ε1/ε2_at_633_nm": 0.02, "colour_CIELAB": {"L*": 81, "a*": -4, "b*": 10, "C*": 11}, "sunlight_absorbed_by_an_opaque_piece_percent": 45, "daylight_through_a_10_nm_film_percent": 25, "absorption_of_a_small_sphere_in_water_um2_per_um3": {"400 to 700 nm": 19, "700 to 1350 nm": 5.2}, "mean_interband_ε2_from_800_to_2500_nm": 31}, "structure": {"cell": {"a": 12.62}, "sites": [["Sc", "16e", 0.1148, 0.1148, 0.1148], ["Sc", "24f", 0.3154, 0, 0], ["Sc", "24g", 0.5655, 0.25, 0.25], ["Pd", "16e", 0.9018, 0.9018, 0.9018], ["Ag", "16e", 0.3342, 0.3342, 0.3342]], "relaxed_in": "r²SCAN", "starting_structure": "a calculated one from the Alexandria database"}, "ground_state": {"method": "r²SCAN", "program": "dft", "energy_above_hull_meV_per_atom": 0, "magnetic_order": "none"}, "notes_on_the_results": {"notes": ["The mean ε₁ first rises through zero at 0.24 eV, but with an ε₂ of 123 that is too damped to count as a plasmon. The lowest zero that is sharp, or has little loss, is the plasmon at 11.65 eV.", "Up to 8 eV, the mean ε₂ of the transitions between bands has a local peak of 6.3 at 6.7 eV. It is already over 1 at 0.3 eV, the lowest energy that is looked at, so no onset is given. A clear window, in which it stays under 1 just above the plasmon, is looked for only where the plasmon lies under 5 eV.", "The absorption of a small sphere of it in water has no strong, clear peak between 0.5 and 5 eV, but rises to 73 μm² per μm³ by 5 eV. The sphere's plasmon needs ε₁ near −3.5 and a small ε₂."]}, "run_times": {"this_property": ["r²SCAN single point with independent-particle optics (24 atoms, 5×5×5 k-mesh, 406 bands, k·p interpolation between the k-points): 4.7 min on 4 vCPUs (Intel Xeon)."]}}